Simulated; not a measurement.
{"material": "amorphous SiO₂/largely crystalline HfO₂ with an oxide layer of 75% Al and 25% Li", "family": "dipole layers between amorphous silica and largely crystalline hafnia", "design": {"dopant": "Al", "codopant": "Li", "share": 25}, "added_cations_1e14_per_cm2": {"Al": 5.44, "Li": 1.81}, "method": "Learned potentials made this structure. NEP89 quenched the two films, and PET-MAD relaxed them, and then, with every mass set to 25 u, melted the middle of the stack at 5000 K, held it at 3200 K for 4.5 ps, cooled it to 1400 K in 9 ps and then to 100 K, and relaxed it. r²SCAN at 500 eV (PAW, Γ point, dipole correction) then relaxed it for up to 12 steps, towards 0.12 eV/Å. Atoms tagged 0 stayed where the potentials put them, and those tagged 2 moved as one body. The undoped stacks' and crystalline oxides' values were calculated beforehand in the DFT code, with the same PAW files. A threshold shift is the vacuum step of a blank, which is the same stack with a layer of HfO₂, less this stack's.", "check_against_measurements": "This method missed its check: for six elements, differences between mean shifts were 0.32 V off, where 0.25 was allowed and predicting no change gives 0.44. That supports a large change's direction, and not its size. The other quantities are unchecked. Measured with Al alone, in other stacks: +40 mV for each 10¹⁴/cm² (Suarez-Segovia et al., IEEE Electron Device Letters), and +0.12 V for 0.56 nm of its oxide (Zheng et al., IEEE Transactions on Electron Devices, 2022). No measured shift was compared for Li.", "limits": "There is no silicon channel, gate metal or fixed charge, and the layer was put at the interface by hand. The potentials have no explicit long-range electrostatics. PET-MAD's energies favour large dipoles more than r²SCAN's do, so it probably exaggerates differences between layers. The slab's free faces can set its gap. The melt's height is fixed by an assumed volume for each oxide, which the added thickness mostly repeats.", "note": "This is one small glass. Its step scatters from glass to glass by 0.6 to 1.2 V, depending on the layer, so only the mean of many is a prediction. A state's shares are as the DFT code divides it among the atoms, and another division would give other shares.", "zero_of_the_shifts": "The blank only adds HfO₂ to HfO₂, which should shift nothing, yet its vacuum step lies 0.26 ± 0.05 V from that of the stack with no layer, for an unknown cause. So the zero of these shifts is unsure by about that much, and those from the blank were mostly more negative than the measured ones.", "threshold_shift_of_all_cells_V": {"mean": -0.305, "standard_error": 0.081, "cells": 128, "mean_from_the_stack_with_no_layer": -0.041}, "r2SCAN": {"vacuum_step_hafnia_less_silica_eV": -1.601, "slab_gap_eV": 4.365, "highest_filled_state_shares": {"Si": 0.0, "O": 0.94, "Hf": 0.05, "Al": 0.0, "Li": 0.0}, "lowest_empty_state_shares": {"Si": 0.0, "O": 0.4, "Hf": 0.6, "Al": 0.0, "Li": 0.0}, "threshold_shift_V": -0.373, "largest_force_left_eV_per_angstrom": 0.07, "dopants": {"Al": {"effective_coordination_number": 4.18, "oxygen_bond_angstrom": 1.79, "share_of_its_oxygens_on_Si": 0.59, "share_of_its_oxygens_on_Hf": 0.36}, "Li": {"effective_coordination_number": 2.98, "oxygen_bond_angstrom": 2.007, "share_of_its_oxygens_on_Si": 0.83, "share_of_its_oxygens_on_Hf": 0.33}}, "Si_O_Si_bridges": 38, "oxygens_on_one_Si": 20, "O_O_bonds": 0}, "structure_from_the_learned_potentials": {"cell_angstrom": [10.5, 10.5, 28.0], "elements": "Si Si O O O Si O Si Si O O Si O O Si O O O O O O Si O O Si Si Si Si O O O Si O O O O Si O Si O O O O O Si O O O Si O O Si O Si O O Si O O O Si O Si O O O O O Si O Si O O O O Hf O Hf O Hf O O Hf O Hf Hf O O Hf O O O Hf O Hf O Hf O O O Hf O Hf O Hf Hf O Hf O O O O O O O O O O O O Hf O O O O Hf Hf O O Hf O O O Hf Hf Hf O Hf O O Hf O O O O O O O Al Al O O O Al Al Li Li O Al O O Al", "tags": "011011000100011110110110101111011001110111111100100100111010000011000100212111112222122221121212211111221112212111212121221212121222212221112211111111111111111111", "positions_angstrom": [[5.265, 9.789, 6.077], [7.477, 5.86, 9.138], [0.54, 6.933, 17.0], [4.364, 3.748, 6.481], [8.588, 5.369, 10.244], [0.127, 6.175, 15.588], [2.082, 4.79, 7.132], [4.171, 7.804, 8.09], [0.012, 1.104, 6.804], [6.334, 0.943, 12.288], [4.382, 6.175, 7.809], [0.307, 8.926, 5.812], [2.952, 1.602, 7.286], [2.684, 9.728, 12.187], [9.44, 9.29, 10.919], [6.089, 9.977, 10.198], [4.178, 3.519, 13.239], [5.263, 8.869, 7.454], [10.127, 3.389, 11.021], [0.462, 9.874, 10.91], [6.665, 4.502, 8.602], [1.786, 5.735, 12.056], [1.815, 2.93, 9.018], [0.81, 10.486, 5.915], [1.786, 0.192, 11.244], [8.231, 9.89, 6.049], [2.01, 8.754, 13.356], [4.612, 4.474, 12.016], [2.987, 8.809, 14.653], [5.87, 9.6, 14.952], [0.596, 0.721, 8.302], [7.006, 0.662, 10.856], [1.587, 5.535, 15.168], [3.448, 6.298, 5.441], [4.139, 8.991, 5.15], [5.893, 5.388, 12.416], [7.321, 10.153, 15.612], [7.123, 2.132, 10.121], [2.056, 1.378, 8.62], [1.805, 7.206, 12.79], [9.323, 8.348, 9.605], [0.674, 9.555, 13.836], [6.542, 6.968, 9.785], [2.81, 3.515, 15.721], [10.079, 4.78, 10.176], [4.377, 1.077, 14.63], [1.498, 8.148, 5.021], [10.365, 4.466, 8.608], [0.538, 2.906, 12.251], [6.758, 9.815, 5.39], [2.825, 8.132, 7.232], [6.108, 3.249, 9.52], [8.307, 6.558, 7.901], [2.994, 7.885, 5.624], [4.144, 8.229, 9.633], [2.679, 0.492, 9.841], [5.911, 6.79, 13.266], [8.932, 0.849, 6.44], [9.014, 8.412, 12.17], [9.318, 9.075, 5.123], [3.603, 5.219, 6.702], [0.397, 2.699, 6.693], [4.455, 2.186, 7.088], [5.073, 0.924, 6.251], [5.067, 3.704, 10.667], [0.728, 5.768, 10.813], [5.297, 2.321, 8.487], [10.45, 8.149, 7.23], [1.056, 3.74, 7.802], [3.312, 5.408, 11.639], [9.045, 8.014, 8.06], [8.076, 9.159, 7.482], [2.166, 5.665, 22.919], [4.394, 2.252, 17.976], [9.161, 5.665, 22.916], [0.022, 0.324, 15.236], [4.06, 4.787, 17.523], [4.017, 6.191, 18.941], [10.053, 7.16, 14.525], [8.906, 3.361, 17.485], [9.154, 2.856, 22.975], [2.16, 0.414, 22.925], [0.412, 1.706, 22.553], [0.416, 0.453, 20.97], [0.715, 3.349, 15.19], [9.168, 9.544, 21.456], [9.166, 0.416, 22.927], [0.411, 3.179, 21.167], [3.913, 6.955, 22.552], [5.382, 3.782, 15.736], [9.149, 6.918, 18.874], [5.663, 8.105, 22.979], [7.368, 6.031, 18.916], [5.659, 0.414, 22.912], [2.031, 8.414, 17.513], [7.421, 0.448, 20.969], [2.164, 4.292, 21.448], [9.156, 9.823, 19.377], [2.224, 4.567, 19.374], [1.987, 1.633, 18.757], [3.624, 5.578, 15.65], [5.665, 10.276, 19.292], [9.158, 4.29, 21.45], [7.399, 5.701, 20.969], [0.308, 5.828, 18.838], [3.858, 0.488, 18.776], [0.544, 9.913, 17.009], [5.656, 4.295, 21.452], [2.166, 2.857, 22.976], [9.626, 4.851, 15.689], [2.163, 8.107, 22.978], [9.386, 1.758, 18.7], [2.148, 9.662, 19.23], [7.327, 4.83, 17.264], [7.418, 8.425, 21.167], [1.555, 1.475, 15.283], [5.658, 5.663, 22.93], [7.45, 9.991, 17.181], [3.901, 0.446, 20.964], [0.643, 3.961, 17.424], [5.664, 9.536, 21.448], [5.656, 2.855, 22.976], [2.061, 7.093, 19.054], [3.914, 8.421, 21.159], [9.196, 4.433, 19.258], [3.908, 1.706, 22.545], [2.547, 3.31, 17.874], [3.91, 3.169, 21.151], [5.708, 4.532, 19.318], [7.412, 6.954, 22.554], [0.416, 8.425, 21.157], [0.418, 5.702, 20.964], [7.406, 3.175, 21.157], [0.306, 0.396, 18.86], [0.416, 6.959, 22.547], [2.165, 9.543, 21.45], [3.917, 5.698, 20.968], [7.54, 0.569, 18.823], [5.593, 8.02, 12.285], [7.094, 2.375, 17.907], [7.409, 1.708, 22.548], [9.168, 8.105, 22.979], [4.775, 6.504, 14.413], [5.724, 7.156, 18.84], [8.608, 9.475, 14.872], [3.472, 7.116, 16.944], [8.528, 0.13, 10.871], [1.526, 1.693, 11.805], [5.74, 3.604, 17.583], [5.688, 8.249, 10.567], [1.288, 4.301, 12.858], [3.59, 9.899, 17.06], [7.339, 6.928, 14.042], [4.218, 2.824, 14.828], [8.743, 8.003, 13.811], [7.426, 5.279, 15.307], [4.394, 10.193, 9.504], [9.719, 2.126, 16.07], [5.97, 0.748, 13.9], [7.226, 1.163, 15.027], [10.272, 2.443, 13.583], [4.121, 9.917, 15.367]]}, "structure_after_r2SCAN": {"cell_angstrom": [10.5, 10.5, 28.0], "elements": "Si Si O O O Si O Si Si O O Si O O Si O O O O O O Si O O Si Si Si Si O O O Si O O O O Si O Si O O O O O Si O O O Si O O Si O Si O O Si O O O Si O Si O O O O O Si O Si O O O O Hf O Hf O Hf O O Hf O Hf Hf O O Hf O O O Hf O Hf O Hf O O O Hf O Hf O Hf Hf O Hf O O O O O O O O O O O O Hf O O O O Hf Hf O O Hf O O O Hf Hf Hf O Hf O O Hf O O O O O O O Al Al O O O Al Al Li Li O Al O O Al", "tags": "011011000100011110110110101111011001110111111100100100111010000011000100212111112222122221121212211111221112212111212121221212121222212221112211111111111111111111", "positions_angstrom": [[5.265, 9.789, 6.077], [7.497, 5.847, 9.14], [0.759, 6.872, 16.948], [4.364, 3.748, 6.481], [8.61, 5.349, 10.248], [0.367, 6.133, 15.527], [2.082, 4.79, 7.132], [4.171, 7.804, 8.09], [0.012, 1.104, 6.804], [6.493, 0.952, 12.259], [4.382, 6.175, 7.809], [0.307, 8.926, 5.812], [2.952, 1.602, 7.286], [2.816, 9.716, 12.133], [9.54, 9.288, 10.889], [6.168, 9.969, 10.182], [4.284, 3.566, 13.259], [5.263, 8.869, 7.454], [10.175, 3.378, 11.041], [0.57, 9.842, 10.873], [6.665, 4.502, 8.602], [1.876, 5.714, 12.014], [1.817, 2.929, 9.02], [0.81, 10.486, 5.915], [1.895, 0.163, 11.196], [8.231, 9.89, 6.049], [2.164, 8.733, 13.302], [4.705, 4.473, 11.994], [3.158, 8.768, 14.588], [6.052, 9.529, 14.911], [0.596, 0.721, 8.302], [7.111, 0.652, 10.806], [1.822, 5.489, 15.108], [3.448, 6.298, 5.441], [4.139, 8.991, 5.15], [5.99, 5.393, 12.347], [7.505, 10.066, 15.578], [7.203, 2.105, 10.04], [2.056, 1.378, 8.62], [1.932, 7.193, 12.732], [9.36, 8.331, 9.598], [0.844, 9.542, 13.803], [6.562, 6.955, 9.783], [3.005, 3.442, 15.7], [10.106, 4.765, 10.184], [4.57, 1.016, 14.58], [1.498, 8.148, 5.021], [10.365, 4.466, 8.608], [0.65, 2.876, 12.216], [6.758, 9.815, 5.39], [2.825, 8.132, 7.232], [6.156, 3.222, 9.501], [8.307, 6.558, 7.901], [2.994, 7.885, 5.624], [4.179, 8.24, 9.633], [2.748, 0.469, 9.781], [6.081, 6.77, 13.229], [8.932, 0.849, 6.44], [9.148, 8.431, 12.161], [9.318, 9.075, 5.123], [3.603, 5.219, 6.702], [0.397, 2.699, 6.693], [4.455, 2.186, 7.088], [5.073, 0.924, 6.251], [5.147, 3.633, 10.69], [0.776, 5.745, 10.806], [5.297, 2.321, 8.487], [10.45, 8.149, 7.23], [1.056, 3.74, 7.802], [3.397, 5.379, 11.58], [9.045, 8.014, 8.06], [8.076, 9.159, 7.482], [2.394, 5.592, 22.884], [4.607, 2.16, 17.933], [9.39, 5.592, 22.88], [0.19, 0.28, 15.22], [4.284, 4.696, 17.492], [4.218, 6.104, 18.899], [10.258, 7.106, 14.469], [9.103, 3.272, 17.463], [9.383, 2.782, 22.94], [2.388, 0.341, 22.89], [0.641, 1.633, 22.518], [0.645, 0.38, 20.934], [0.908, 3.295, 15.158], [9.396, 9.471, 21.42], [9.394, 0.343, 22.892], [0.64, 3.106, 21.132], [4.142, 6.881, 22.516], [5.571, 3.694, 15.699], [9.366, 6.816, 18.817], [5.891, 8.031, 22.943], [7.58, 5.931, 18.875], [5.887, 0.341, 22.876], [2.249, 8.338, 17.469], [7.649, 0.374, 20.934], [2.392, 4.219, 21.413], [9.382, 9.743, 19.343], [2.466, 4.487, 19.337], [2.21, 1.553, 18.735], [3.862, 5.488, 15.607], [5.884, 10.203, 19.263], [9.387, 4.217, 21.414], [7.628, 5.628, 20.934], [0.527, 5.75, 18.794], [4.077, 0.404, 18.734], [0.755, 9.842, 16.976], [5.885, 4.221, 21.417], [2.394, 2.784, 22.941], [9.862, 4.817, 15.638], [2.392, 8.034, 22.942], [9.614, 1.662, 18.64], [2.377, 9.578, 19.195], [7.541, 4.745, 17.209], [7.646, 8.352, 21.131], [1.73, 1.419, 15.336], [5.887, 5.589, 22.895], [7.63, 9.925, 17.148], [4.13, 0.372, 20.929], [0.857, 3.892, 17.393], [5.892, 9.463, 21.413], [5.884, 2.782, 22.941], [2.262, 7.017, 19.019], [4.143, 8.348, 21.123], [9.412, 4.346, 19.233], [4.137, 1.632, 22.51], [2.756, 3.223, 17.837], [4.139, 3.096, 21.116], [5.943, 4.434, 19.279], [7.641, 6.881, 22.518], [0.645, 8.352, 21.121], [0.646, 5.629, 20.929], [7.634, 3.102, 21.122], [0.534, 0.309, 18.825], [0.644, 6.885, 22.512], [2.393, 9.47, 21.415], [4.146, 5.625, 20.932], [7.765, 0.481, 18.795], [5.733, 8.023, 12.284], [7.303, 2.288, 17.892], [7.637, 1.635, 22.512], [9.397, 8.031, 22.944], [4.982, 6.494, 14.407], [5.938, 7.054, 18.813], [8.798, 9.38, 14.874], [3.678, 7.025, 16.906], [8.636, 0.128, 10.813], [1.637, 1.679, 11.725], [5.946, 3.519, 17.539], [5.733, 8.253, 10.557], [1.398, 4.271, 12.82], [3.806, 9.821, 17.013], [7.536, 6.867, 13.968], [4.399, 2.76, 14.792], [8.933, 7.952, 13.78], [7.798, 5.272, 15.258], [4.505, 10.209, 9.394], [9.876, 2.088, 16.015], [6.168, 0.673, 13.864], [7.435, 1.069, 14.98], [10.466, 2.357, 13.571], [4.304, 9.852, 15.315]]}, "run_times": ["melt and quench of 2 cells with the learned potential PET-MAD, 64 runs (162 atoms): 2,732 to 5,122 s each on 4 vCPUs (AMD EPYC, Intel Xeon).", "r²SCAN relaxation, 128 runs (162 atoms): 128 to 1,038 s each on 16 vCPUs (AMD EPYC, Intel Xeon).", "HSE06 single point, 4 runs (162 atoms): 562 to 957 s each on 16 vCPUs (AMD EPYC, Intel Xeon)."]}